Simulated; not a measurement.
{"formula": "SrPd5", "space_group": "P6/mmm", "property": "surface energy and work function", "of": {"face": "(1 0 -1 1)", "terminations": ["half a plane of Pd, with Pd at 0.53 Å and Pd at 1.07 Å beneath it as cut", "half a plane of Pd, with SrPd2 at 1.07 Å beneath it as cut"]}, "method": {"name": "r²SCAN on a slab", "program": "dft", "known_error": "In our r²SCAN tests, work functions were 0.2 eV too low on average and up to 0.7 (37 faces of 16 crystals), and five elements' mean surface energies within 21% of measurement; compounds' are untested."}, "notes": ["The surface stress is rough: in our test on one face of a metal, it went from 0.8 to 1.9 N/m with the mesh and the thickness.", "The cut leaves half of one plane on each side, and a face that ends in a whole plane can have very different values.", "The cut breaks 27.4 Pd–Pd (2.70 to 3.12 Å) and 24.5 Sr–Pd (3.12 to 3.48 Å) bonds per nm², for the two new faces together.", "The slab's two sides differ, so its energy and stress are their means, and any pair of numbers is in the order of the terminations.", "The slab is bare and stoichiometric. A learned potential (PET-OMat) chose its cut and starting positions, from which r²SCAN relaxed it, with its middle held. A reconstruction may have been missed, and no other thickness was tried."], "structure": {"cell": {"a": 5.405, "c": 4.399}, "sites": [["Sr", "1a", 0, 0, 0], ["Pd", "2c", "1/3", "2/3", 0], ["Pd", "3g", 0.5, 0, 0.5]], "relaxed_in": "r²SCAN", "starting_structure": "a measured one from the Crystallography Open Database", "slab": {"atoms": 60, "thickness_A": 16.0, "surface_cell": {"a": 6.97, "b": 10.34, "gamma": 74.4}}}, "values": {"mean_surface_energy_J_per_m2": 1.44, "work_function_eV": [4.44, 3.93], "mean_tensile_surface_stress_averaged_over_directions_N_per_m": 1.2, "outer_atoms_move_out_from_slab_middle_A": [{"Pd": -0.21}, {"Pd": -0.2}]}, "ground_state": {"method": "r²SCAN", "program": "dft", "energy_above_hull_meV_per_atom": 0, "magnetic_order": "none"}, "notes_on_the_results": {"notes": ["Another cut of this face gives 1.45 J/m², as the mean of its two sides.", "Another cut of this face gives 1.46 J/m²."]}, "run_times": {"this_property": ["The learned potential PET-OMat, first guess at the structure, which DFT may not use (6 atoms): 13 s on 4 vCPUs (AMD EPYC).", "The learned potential PET-OMat, screening and relaxations of candidate slabs, 3 runs (at most 112 atoms): from 35 s (1 face) to 2.5 min (12 faces) on 16 vCPUs, summing to 4.2 min.", "r²SCAN relaxation in a fixed cell, 5 runs (cell with vacuum, 4 steps): from 18 s (24 atoms, 49 k-points) to 2.8 min (60 atoms, 24 k-points) on 16 vCPUs (AMD EPYC), summing to 7.0 min.", "r²SCAN single point, 6 runs: from 19 s (24 atoms, 100 k-points, cell with vacuum) to 4.1 min (60 atoms, 48 k-points, cell with vacuum) on 16 vCPUs (AMD EPYC), summing to 9.3 min.", "r²SCAN single point, 3 runs (6 atoms): from 13 s (1,500 k-points) to 44 s (2,100 k-points) on 4 vCPUs (AMD EPYC), summing to 93 s.", "Together these used 5.6 vCPU-hours.", "These runs were for 5 cuts of its faces together."]}}